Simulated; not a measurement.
{"formula": "Ca3Rh", "space_group": "P6_3/m", "property": "plasma frequency and Fermi velocity", "method": {"name": "r²SCAN", "program": "The DFT code and BoltzTraP2 26.3.1", "known_error": "In our tests on 28 metals, its plasma frequencies missed the measured ones by 13% in the median and were mostly too high, most of all in the magnets Fe and FeSn, at 1.7 and 2.6 times the measured."}, "notes": ["BoltzTraP2 interpolated the bands from 735 irreducible k-points. The sums over the Fermi surface are at 300 K, without spin–orbit coupling. The plasma frequency is Drude's, unscreened. All electrons are taken to have one mean free path λ, which isn't calculated. Correlations that make electrons heavier are left out."], "caution": "The crystal's structure or ground state is in some doubt; see the notes after the results.", "structure": {"cell": {"a": 7.902, "c": 4.447}, "sites": [["Ca", "6h", 0.3945, 0.091, 0.25], ["Rh", "2c", "1/3", "2/3", 0.25]], "relaxed_in": "r²SCAN", "starting_structure": "a calculated one from the Open Quantum Materials Database"}, "values": {"plasma_frequency_eV": 2.33, "rms_fermi_velocity_1e5_m_per_s": 3.91, "resistivity_times_mean_free_path_1e-16_ohm_m2": 36.9, "lowest_plasma_frequency_eV": 2.32, "highest_plasma_frequency_eV": 2.36, "resistivity_times_mean_free_path_along_best_axis_1e-16_ohm_m2": 36.3, "resistivity_times_mean_free_path_along_worst_axis_1e-16_ohm_m2": 38.3}, "ground_state": {"method": "r²SCAN", "program": "dft", "energy_above_hull_meV_per_atom": 26, "magnetic_order": "none"}, "notes_on_the_results": {"notes": ["The plasma frequency is 2.32 eV in the ab plane and 2.36 along c, with a root mean square of 2.33. On their own k-mesh, these sums have 0.41 states per eV and atom at the Fermi level.", "The resistivity times λ is 36.3 × 10⁻¹⁶ Ω m² in the ab plane and 38.3 along c, with a harmonic mean of 36.9.", "The remaining notes are on the crystal's structure and ground state.", "The crystal lies 26 meV per atom above another structure of this formula, one built by analogy with a form of Eu₃Rh, in space group Pnma."]}, "run_times": {"this_property": ["r²SCAN single point with band energies (8 atoms, 225 k-points, bands at 48 k-points): 18 s on 4 vCPUs (Intel Xeon).", "r²SCAN single point with band energies, 6 runs (8 atoms, 225 k-points): from 7 s (bands at 286 k-points) to 24 s (bands at 735 k-points) on 16 vCPUs, summing to 67 s.", "BoltzTraP2, band interpolation and Boltzmann transport, 4 runs (8 atoms): from 5 s (4 bands, 48 irreducible k-points) to 11 s (5 bands, 286 irreducible k-points) on 4 vCPUs (AMD EPYC), summing to 34 s.", "Together these used 21 vCPU-minutes."]}}